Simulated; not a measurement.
{"material": "Ca2Au2Pb", "space_group": "P4/mbm (127)", "method": "Plane-wave PAW DFT in our DFT code, on a perfect, fully ordered crystal, which may really be disordered, or stable only at another pressure or temperature. The main method, r²SCAN, relaxed it at 0 K within its space group, and searched its primitive cell for a lower electronic or magnetic state. Its Fermi surface is in r²SCAN, PBEsol, LAK (the meta-GGA of Lebeda, Aschebrock and Kümmel), HSE06 and r²SCAN with spin–orbit coupling, all from that structure and any moments, with no further search. Spin–orbit coupling is left out unless it's named. The interpolated bands were cut into sheets at a row of energies, for a thermal mean at 295 K, and Chambers's formula was summed over the electrons' semiclassical orbits on them, without magnetic breakdown. Except in any section on phonons, the scattering isn't calculated. Every state is assumed to have either the same mean free path λ or the same relaxation time, whose size then cancels from the weak-field Hall coefficient. In r²SCAN, PBEsol, LAK, HSE06 and r²SCAN with spin–orbit coupling the sheets are the program's coarser ones, since the run with the usual ones failed. The Hall tensors for assumed scattering in r²SCAN, PBEsol, LAK, HSE06 and r²SCAN with spin–orbit coupling, at 295 K, and any bands' parts of them, come instead from further runs, in which our own code summed the weak-field limit of Chambers's formula over the sheets' triangles, with no orbits. Those sheets were cut at the usual accuracy.", "definitions": "The Hall tensor R is that of E = (R B) × J, and is negative for electrons. Its mean is a third of its trace. The Hall density is 1/|eR|, from that mean, and counts the carriers only for a single round pocket. ρλ is the resistivity times an equal path, and its mean is that of the mean conductivity. The Hall mobility is the size of the mean R over the mean resistivity, so in an anisotropic metal it mixes directions. It's left out where the anisotropy is extreme, or puts it above the mobility for every choice of axes. The ballistic conductance is per area of the named plane. x lies along a, y in the plane of a and b, and z at right angles to both.", "tests": "Our tests, as shares of a Hall tensor's largest component (or of 0.5e-10 m³/C, if that is more), for assumed scattering: in the main method, finer meshes and sheets moved about 4,000 metals' tensors at 0 K by a median 0.3%, about one in 100 by over 10%, and the worst by 56%. Our own sum over the triangles stands in for the orbits where the usual sheets failed, where ρλ differs over tenfold between directions, or where the tensors at 0 and 295 K lie very far apart. In PBEsol, VASP with BoltzTraP2 repeated 131 cells of up to 8 atoms within a median 2.5% for equal paths and 5% for equal times, though a tenth were over about 20% off, and the worst 73%. The finer settings moved the mean transverse magnetoresistance at 100 T nm by a median 0.3% of itself and up to 20%, where it's over 0.001%. HSE06's k-mesh is twice as coarse as the others', and neither it nor the phonons' meshes were tested.", "lab_check": "Our Hall coefficients missed their lab check, which was fixed beforehand for equal paths. In 15 nonmagnetic compounds at room temperature, two of them silicides and none an aluminide, the main method's differed from the measured ones by a median 59%, with one sign wrong, and 5 of 14 elements' signs were wrong too. For equal times the compounds' differed by 57%, with no sign wrong. With the phonons' own scattering they differed by 39%, with no sign wrong, in the 14 that gave a value. Most of the measurements are of films or were read off figures, and three doubtful ones were left out. Other studies of three of our worst misses, which we looked for only afterwards, differ from those used by up to tenfold and lie nearer to ours, so these figures may overstate our errors up to twofold.", "doubts": ["Some of these results are doubtful; see the notes after them."], "with_the_phonons'_scattering": "Its phonons weren't calculated, so its stability is unchecked too.", "Hall_coefficient_at_295_K_for_assumed_scattering_1e-10_m3_C": {"r²SCAN": {"equal_mean_free_paths": {"field along a": -0.83, "field along c": -0.838, "mean": -0.832}, "equal_relaxation_times": {"field along a": 0.059, "field along c": 4.18, "mean": 1.43}}, "PBEsol": {"equal_mean_free_paths": {"field along a": -0.798, "field along c": 2.3, "mean": 0.235}, "equal_relaxation_times": {"field along a": -0.085, "field along c": 4.89, "mean": 1.57}}, "LAK": {"equal_mean_free_paths": {"field along a": -1.15, "field along c": -0.291, "mean": -0.866}, "equal_relaxation_times": {"field along a": -0.071, "field along c": 4.37, "mean": 1.41}}, "HSE06": {"equal_mean_free_paths": {"field along a": -0.67, "field along c": -1.07, "mean": -0.804}, "equal_relaxation_times": {"field along a": -0.063, "field along c": 4.06, "mean": 1.31}}, "r²SCAN with spin–orbit coupling": {"equal_mean_free_paths": {"field along a": 0.352, "field along c": -0.315, "mean": 0.13}, "equal_relaxation_times": {"field along a": 1.16, "field along c": 4.96, "mean": 2.42}}}, "its_mean_for_equal_paths": {"sign": "The methods disagree on its sign.", "range_across_methods_1e-10_m3_C": 1.1, "as_percent_of_their_mean_size": 190.0, "equal_times_give_the_opposite_sign_in": ["r²SCAN", "LAK", "HSE06"]}, "from_that_mean": {"PBEsol": {"sign": "as of holes", "Hall_density_1e22_per_cm3": 26.5, "Hall_density_per_atom": 6.61, "Hall_mobility_for_each_nm_of_path_cm2_V_s": 0.147}, "r²SCAN with spin–orbit coupling": {"sign": "as of holes", "Hall_density_1e22_per_cm3": 48.0, "Hall_density_per_atom": 12.0, "Hall_mobility_for_each_nm_of_path_cm2_V_s": 0.0706}}, "by_band_in_r²SCAN_for_equal_paths": {"about": "The bands near the Fermi level, upwards in energy, but for those with next to no part. Two that a screw axis sticks together on a face of the zone count as one.", "bands": [{"percent_of_the_conductivity": 53.5, "part_of_the_mean_Hall_coefficient_1e-10_m3_C": 2.5}, {"percent_of_the_conductivity": 44.0, "part_of_the_mean_Hall_coefficient_1e-10_m3_C": -1.78}, {"percent_of_the_conductivity": 2.5, "part_of_the_mean_Hall_coefficient_1e-10_m3_C": -1.55}]}, "magnetoresistance": {"about": "The rise of the resistivity in a field, in % and to no finer than 0.001, for equal paths. It depends only on the field times the path. A mean is over fields and currents along x, y and z. These values have no lab check.", "transverse_mean": {"r²SCAN": {"100 T nm": 2.6, "1000 T nm": 38.0}, "PBEsol": {"100 T nm": 2.6, "1000 T nm": 37.0}, "LAK": {"100 T nm": 2.6, "1000 T nm": 39.0}, "HSE06": {"100 T nm": 2.7, "1000 T nm": 39.0}, "r²SCAN with spin–orbit coupling": {"100 T nm": 2.0, "1000 T nm": 42.0}}, "longitudinal_mean": {"r²SCAN": {"100 T nm": 0.76, "1000 T nm": 9.0}, "PBEsol": {"100 T nm": 0.74, "1000 T nm": 8.6}, "LAK": {"100 T nm": 0.75, "1000 T nm": 9.1}, "HSE06": {"100 T nm": 0.83, "1000 T nm": 9.0}, "r²SCAN with spin–orbit coupling": {"100 T nm": 0.38, "1000 T nm": 5.5}}, "in_r²SCAN_at_100_T_nm": {"field along x": {"current along x": 1.0, "current along y": 3.3, "current along z": 2.6}, "field along y": {"current along x": 3.3, "current along y": 1.0, "current along z": 2.6}, "field along z": {"current along x": 1.9, "current along y": 1.9, "current along z": 0.27}}}, "Fermi_surface": {"r²SCAN": {"rho_lambda_1e-16_ohm_m2": {"along a": 19.5, "along c": 12.1, "mean": 16.2}, "mean_speed_1e5_m_s": 8.96, "ballistic_conductance_1e15_S_m2": {"(001)": 0.487, "(100)": 0.379, "(110)": 0.373, "(101)": 0.518, "(111)": 0.522}}, "PBEsol": {"rho_lambda_1e-16_ohm_m2": {"along a": 19.1, "along c": 12.1, "mean": 16.0}, "mean_speed_1e5_m_s": 8.55, "ballistic_conductance_1e15_S_m2": {"(001)": 0.488, "(100)": 0.384, "(110)": 0.382, "(101)": 0.521, "(111)": 0.526}}, "LAK": {"rho_lambda_1e-16_ohm_m2": {"along a": 19.5, "along c": 12.3, "mean": 16.3}, "mean_speed_1e5_m_s": 8.92, "ballistic_conductance_1e15_S_m2": {"(001)": 0.484, "(100)": 0.38, "(110)": 0.373, "(101)": 0.514, "(111)": 0.517}}, "HSE06": {"rho_lambda_1e-16_ohm_m2": {"along a": 19.6, "along c": 11.8, "mean": 16.1}, "mean_speed_1e5_m_s": 10.2, "ballistic_conductance_1e15_S_m2": {"(001)": 0.504, "(100)": 0.38, "(110)": 0.372, "(101)": 0.528, "(111)": 0.531}}, "r²SCAN with spin–orbit coupling": {"rho_lambda_1e-16_ohm_m2": {"along a": 21.8, "along c": 14.1, "mean": 18.4}, "mean_speed_1e5_m_s": 7.39, "ballistic_conductance_1e15_S_m2": {"(001)": 0.422, "(100)": 0.346, "(110)": 0.333, "(101)": 0.454, "(111)": 0.455}}}, "at_0_K": {"Hall_coefficient_1e-10_m3_C": {"r²SCAN": {"equal_mean_free_paths": {"field along a": -1.37, "field along c": -3.38, "mean": -2.04}, "equal_relaxation_times": {"field along a": -0.04, "field along c": 3.42, "mean": 1.11}}}, "largest_change_of_a_component_with_finer_meshes_and_sheets_in_r²SCAN": {"equal_mean_free_paths": {"1e-10_m3_C": 0.005, "percent_of_the_largest_component": 0.2}, "equal_relaxation_times": {"1e-10_m3_C": 0.005, "percent_of_the_largest_component": 0.1}}}, "copper_calculated_likewise": {"Hall_coefficient_at_295_K_1e-10_m3_C": {"with_the_phonons'_scattering": {"r²SCAN": -0.399, "PBEsol": -0.389, "RPBE": -0.477}, "equal_mean_free_paths": {"r²SCAN": -0.357, "PBEsol": -0.358, "LAK": -0.35, "HSE06": -0.375}, "equal_relaxation_times": {"r²SCAN": -0.452, "PBEsol": -0.453, "LAK": -0.444, "HSE06": -0.472}}, "transverse_magnetoresistance_at_100_T_nm_percent": {"r²SCAN": 0.027, "PBEsol": 0.027, "LAK": 0.027, "HSE06": 0.028}}, "structure_in_r²SCAN": {"conventional_cell": {"lengths_A": [8.0978, 8.0978, 3.7972], "angles_deg": [90.0, 90.0, 90.0]}, "primitive_vectors_A": [[8.0978, 0.0, 0.0], [0.0, 8.0978, 0.0], [0.0, 0.0, 3.7972]], "fractional_sites": [["Ca", 0.1739, 0.6739, 0.0], ["Ca", 0.8261, 0.3261, 0.0], ["Ca", 0.3261, 0.1739, 0.0], ["Ca", 0.6739, 0.8261, 0.0], ["Au", 0.3773, 0.8773, 0.5], ["Au", 0.6227, 0.1227, 0.5], ["Au", 0.1227, 0.3773, 0.5], ["Au", 0.8773, 0.6227, 0.5], ["Pb", 0.0, 0.0, 0.5], ["Pb", 0.5, 0.5, 0.5]]}, "notes_on_the_results": {"doubts": ["The mean Hall coefficient's sign depends on the scattering: r²SCAN's for equal paths is the opposite of that for equal times, and so may be wrong.", "In r²SCAN its bands' parts of the mean Hall coefficient for equal paths nearly cancel, so unequal scattering could change even its sign.", "In r²SCAN the Hall tensor's terms change sharply with energy, which our row of energies may not resolve, so at 295 K it may be 10% off or more."]}, "run_times": ["r²SCAN relaxation of the crystal, with a search for lower electronic states, in our DFT code (10 atoms): 123 s on 32 vCPUs (AMD EPYC 9755).", "r²SCAN Fermi sheets at 295 K, with their orbits in a magnetic field, in our DFT code, in which at least one calculation stopped for want of memory: 186 s on 16 vCPUs (Intel Xeon).", "r²SCAN Fermi sheets at 295 K, with their orbits in a magnetic field, in our DFT code (10 atoms): 83 s on 16 vCPUs (Intel Xeon).", "r²SCAN Fermi sheets at 0 K, with their orbits in a magnetic field, in our DFT code, 2 runs (10 atoms): 54 to 63 s each on 16 vCPUs (Intel Xeon).", "PBEsol Fermi sheets at 295 K, with their orbits in a magnetic field, in our DFT code, in which at least one calculation stopped for want of memory: 68 s on 16 vCPUs (Intel Xeon).", "PBEsol Fermi sheets at 295 K, with their orbits in a magnetic field, in our DFT code (10 atoms): 73 s on 16 vCPUs (AMD EPYC 9755).", "LAK Fermi sheets at 295 K, with their orbits in a magnetic field, in our DFT code, in which at least one calculation stopped for want of memory: 47 s on 16 vCPUs (AMD EPYC).", "LAK Fermi sheets at 295 K, with their orbits in a magnetic field, in our DFT code (10 atoms): 77 s on 16 vCPUs (Intel Xeon).", "HSE06 Fermi sheets at 295 K, with their orbits in a magnetic field, in our DFT code, in which at least one calculation stopped for want of memory: 176 s on 16 vCPUs (Intel Xeon).", "HSE06 Fermi sheets at 295 K, with their orbits in a magnetic field, in our DFT code (10 atoms): 56 s on 16 vCPUs (Intel Xeon).", "r²SCAN with spin–orbit coupling Fermi sheets at 295 K, with their orbits in a magnetic field, in our DFT code, in which at least one calculation stopped for want of memory: 255 s on 16 vCPUs (Intel Xeon).", "r²SCAN with spin–orbit coupling Fermi sheets at 295 K, with their orbits in a magnetic field, in our DFT code (10 atoms): 81 s on 16 vCPUs (Intel Xeon).", "r²SCAN Fermi sheets at 295 K, for the sum over their triangles, in our DFT code (10 atoms): 319 s on 16 vCPUs (AMD EPYC).", "PBEsol Fermi sheets at 295 K, for the sum over their triangles, in our DFT code (10 atoms): 450 s on 16 vCPUs (Intel Xeon).", "LAK Fermi sheets at 295 K, for the sum over their triangles, in our DFT code (10 atoms): 1,595 s on 16 vCPUs (Intel Xeon).", "HSE06 Fermi sheets at 295 K, for the sum over their triangles, in our DFT code (10 atoms): 421 s on 16 vCPUs (AMD EPYC).", "r²SCAN with spin–orbit coupling Fermi sheets at 295 K, for the sum over their triangles, in our DFT code (10 atoms): 2,093 s on 16 vCPUs (Intel Xeon)."]}